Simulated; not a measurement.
{"formula": "K2LiCdCl5", "space_group": "Cmc2_1", "property": "effective masses", "method": {"name": "r²SCAN+rVV10 without spin–orbit coupling or phonons, as the bare bands' conductivity masses, averaged over each edge's carriers at 300 K", "program": "The DFT code and BoltzTraP2 26.3.1", "known_error": "We have no test on bands as narrow as its holes', whose masses depend strongly on the functional, and whose real carriers often hop as small polarons, while in our tests the electrons' masses of 12 semiconductors were 8% off HSE06's."}, "notes": ["A carrier's mass is the harmonic mean over directions.", "The distance to the next band is the least at one k-point, among the states within 0.1 eV of the edge.", "Values are capped at 50 mₑ. A heavier mass is only rough, and the interpolation's noise can make it far too light.", "Coordinates of k are in the reciprocal axes of the conventional cell.", "The remaining notes are on the crystal's structure and ground state.", "The gap of a halide in r²SCAN+rVV10 is typically 25 to 35% too narrow, by our tests."], "values": {"electron_mass_mₑ": 0.53, "electron_masses_by_direction_mₑ": {"along a": 0.44, "along b": 0.55, "along c": 0.63}, "electron_density_of_states_mass_mₑ": 0.52, "effective_density_of_conduction_states_at_300_K_per_cm3": 9.3e+18, "conduction_bottom_at": "Γ", "distance_to_the_next_conduction_band_eV": 0.45, "hole_mass_mₑ": 4.5, "hole_masses_by_direction_mₑ": {"along a": 1.6, "along c": 24, "along b": "over 50"}, "hole_density_of_states_mass_mₑ": 7.0, "effective_density_of_valence_states_at_300_K_per_cm3": 4.6e+20, "valence_top_at": "zone-boundary point k = (0, 1, 0)", "distance_to_the_next_valence_band_eV": 0.0}, "structure": {"cell": {"a": 4.037, "b": 17.561, "c": 12.661}, "sites": [["K", "4a", 0, 0.1057, 0], ["K", "4a", 0, 0.1289, 0.3716], ["Li", "4a", 0, 0.4439, 0.2404], ["Cd", "4a", 0, 0.2091, 0.6623], ["Cl", "4a", 0, 0.0606, 0.6446], ["Cl", "4a", 0, 0.2846, 0.0232], ["Cl", "4a", 0, 0.3088, 0.3036], ["Cl", "4a", 0, 0.353, 0.6812], ["Cl", "4a", 0, 0.5016, 0.4001]], "relaxed_in": "r²SCAN+rVV10", "starting_structure": "a calculated one from the Alexandria database"}, "ground_state": {"method": "r²SCAN+rVV10", "program": "dft", "energy_above_hull_meV_per_atom": 12, "magnetic_order": "none"}, "notes_on_the_results": {"notes": ["The valence band comes within 0.02 eV of its top at Γ too.", "Holes, whose edge lies at the zone-boundary point k = (0, 1, 0): 1.59 mₑ along a, 24.0 along c and 600 along b, with a harmonic mean of 4.46. Their band comes within 0.02 eV of that edge at Γ, where the gap counts as direct. Their density-of-states mass, with all bands and valleys, is 6.99 mₑ. At the edge's own wavevector, the next band lies 0.06 eV lower. Among the states within 0.1 eV of the edge, that vertical distance falls to zero."]}, "run_times": {"this_property": ["r²SCAN+rVV10 single point with band energies, 5 runs (18 atoms, 24 k-points): from 6 s (bands at 28 k-points) to 37 s (bands at 91 k-points) on 16 vCPUs, summing to 2.1 min.", "r²SCAN+rVV10 single point with band energies, 2 runs (18 atoms, 24 k-points): 23 s (bands at 1 k-point) and 42 s (bands at 9 k-points) on 4 vCPUs (Intel Xeon).", "BoltzTraP2, band interpolation and Boltzmann transport (18 atoms, 13 bands, 203 irreducible k-points): 12 s on 4 vCPUs (AMD EPYC).", "Together these used 40 vCPU-minutes."]}}